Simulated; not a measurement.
{"formula": "Mo0.875W0.125O3", "space_group": "P2_1/c", "property": "random alloy", "of": {"alloy": "Mo1-xWxO3", "x": 0.125}, "method": {"name": "r²SCAN on a special quasirandom cell of 128 atoms, at 0 K and without the entropy of mixing; the gap is HSE06's without spin–orbit coupling, self-consistent on one k-point, plus what a dense mesh adds in the end members, and with degenerate band edges averaged", "program": "The DFT code, and icet 4.0 for the arrangement", "known_error": "In our tests on 25 oxides of early transition metals to which it gave 2 to 4 eV, HSE06 missed the measured gap, mostly an edge of absorption, by 0.4 eV on average, and was usually too wide."}, "notes": ["In our tests two codes' mixing energies differed by up to 1.3 meV per atom, which here would be 0.05 eV in the interaction parameter.", "The cell holds only 4 W atoms, so it is a rough stand-in for a random alloy, above all for the bowing.", "W is spread evenly over 2 kinds of site, though real atoms may prefer one.", "The formation energy is relative to bcc Mo, bcc W and O₂ molecules.", "Our list of phases has no other structure of this formula, so none was compared."], "structure": {"cell": {"a": 7.218, "b": 7.6, "c": 10.538, "beta": 132.17}, "sites": [[{"Mo": 0.875, "W": 0.125}, "4e", 0.0395, 0.0412, 0.2865], [{"Mo": 0.875, "W": 0.125}, "4e", 0.4612, 0.5332, 0.7093], ["O", "4e", 0.0223, 0.2393, 0.7302], ["O", "4e", 0.2077, 0.0138, 0.9972], ["O", "4e", 0.2145, 0.0508, 0.5042], ["O", "4e", 0.284, 0.5349, 0.2837], ["O", "4e", 0.2864, 0.5353, 0.7879], ["O", "4e", 0.4913, 0.7392, 0.2091]], "relaxed_in": "r²SCAN", "starting_structure": "one between the relaxed MoO3 and WO3, both begun in the structure of MoO3, which is a calculated one from the Materials Project"}, "values": {"band_gap_eV": 2.81, "band_gap_with_spin_orbit_eV": 2.78, "gap_type": "direct", "valence_top_at": "Γ", "conduction_bottom_at": "Γ", "bowing_at_this_x_eV": 0.32, "bowing_with_spin_orbit_eV": 0.47, "end_members_gaps_in_this_structure_eV": {"MoO3": 2.83, "WO3": 2.93}, "mixing_energy_meV_per_atom": 1.2, "interaction_parameter_eV_per_shared_site": 0.045, "formation_energy_eV_per_atom": -2.099, "density_g_per_cm3": 4.8, "volume_Å3_per_atom": 13.39, "volume_above_vegards_law_percent": -0.1}, "ground_state": {"method": "r²SCAN", "program": "dft", "energy_above_hull_meV_per_atom": 1}, "notes_on_the_results": {"notes": ["The gap with spin–orbit coupling is HSE06's, less the 0.03 eV that the coupling takes from r²SCAN's gap in this cell.", "The structure is the supercell's average, in MoO3's symmetry, and the atoms lie up to 0.06 Å from its sites. A learned potential took the relaxation's first steps, and DFT finished it.", "The MoO₃ on the hull lies 28 meV per atom below a measured form, which is in space group Pnma (COD 9014987)."]}, "run_times": {"this_property": ["The learned potential PET-MAD, first guess at the structure, which DFT may not use, 2 runs (32 atoms): 16 to 29 s each on 4 vCPUs.", "r²SCAN single point, 5 runs (32 atoms): from 6 s (24 k-points, spin-polarised) to 13 s (3×3×3 k-mesh, spin-polarised) on 16 vCPUs (AMD EPYC), summing to 46 s.", "r²SCAN single point, 3 runs (32 atoms): from 21 s (32 k-points) to 59 s (96 k-points) on 4 vCPUs, summing to 1.7 min.", "r²SCAN relaxation (32 atoms, 3×3×3 k-mesh, 11 steps): 51 s on 4 vCPUs (Intel Xeon Platinum 8488C).", "r²SCAN relaxation, 4 runs: from 6 s (32 atoms, 3×3×3 k-mesh, 3 steps) to 4.2 min (128 atoms, 2×2×2 k-mesh, 13 steps) on 16 vCPUs (AMD EPYC), summing to 4.7 min.", "r²SCAN single point with band energies, 4 runs: from 8 s (32 atoms, 3×3×3 k-mesh, bands at 5 k-points) to 16 s (128 atoms, 1 k-point, bands at 1 k-point) on 16 vCPUs (AMD EPYC), summing to 50 s.", "r²SCAN single point with band energies, 3 runs (32 atoms): from 10 s (4 k-points, bands at 1 k-point) to 16 s (24 k-points, bands at 5 k-points) on 4 vCPUs (AMD EPYC), summing to 38 s.", "The learned potential PET-MAD, relaxations of the shaken end members, with the choice of their supercell (128 atoms): 72 s on 4 vCPUs (AMD EPYC).", "HSE06 single point with band energies, 4 runs (32 atoms, bands at 1 k-point): from 33 s (3×3×3 k-mesh) to 1.8 min (4 k-points) on 16 vCPUs, summing to 3.9 min.", "icet and the learned potential PET-MAD, search for a special quasirandom structure, and its relaxation to start DFT from (128 atoms): 78 s on 4 vCPUs (AMD EPYC).", "r²SCAN+SOC single point with band energies, 3 runs (bands at 1 k-point): from 9 s (32 atoms, 4 k-points) to 74 s (128 atoms, 1 k-point) on 16 vCPUs (AMD EPYC), summing to 93 s.", "HSE06 single point with unfolded bands (128 atoms, 1 k-point, bands at 1 k-point): 19 min on 16 vCPUs (AMD EPYC).", "Together these used 8.7 vCPU-hours.", "Its runs, timed or not, include those on its pure end members."]}}